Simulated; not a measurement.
{"formula": "CrZn2", "space_group": "C2/m", "property": "orbital make-up of the electronic states", "method": {"name": "r²SCAN, with Löwdin's projections of the states", "program": "our DFT code", "known_error": "In our tests on 61 crystals, our DFT code and VASP agreed within 0.05 eV on a centre and 1 point on a share nine times in ten, but another choice of orbitals often changes a share by 10 to 60% of itself, and typically moves a centre by 0.1 eV, or by 0.3 for an early metal's d and 0.7 for a metal's p."}, "notes": ["Our DFT code projects the states on free atoms' orbitals, made orthogonal by Löwdin's method, and our own script averages over energy, so counts and shares are approximate.", "A shell's centre is the mean energy of the middle 80% of its filled states, over all its element's atoms, and its marks are the means around their 10% and 90% points. Its count includes its share of the bonds, so a formally empty shell has one too.", "In our tests against measurement (in arXiv:1505.05245 and arXiv:2007.11150), r²SCAN put the d states of Zn and Cd 1.6 to 3.2 eV too high.", "Energies are from the Fermi level, and states are counted down to −17 eV. A shell may have gaps between its marks, so its centre is a mean and needn't be a level. Weight in a distant band can pull a mark far out, and the centre too.", "Densities of states are of both spins, and are converged to about 5%, except beside narrow peaks and in dips. Those at the Fermi level are averaged over about 0.1 eV, so beside a steep edge they take in its tail.", "The remaining notes are on the crystal's structure and ground state.", "r²SCAN puts the magnetic metals Cr, Fe and Co too low in energy beside many of their compounds, so one that has been made can seem unstable, most of all where that element is among its competing phases.", "r²SCAN can give a metal moments that are too large, or that the real one lacks, and can choose the wrong order.", "r²SCAN's large moments on Cr made several metals' volumes over 5% too large in our tests."], "caution": "Some of these results are doubtful; see the notes after them.", "values": {"filled_shells": {"Cr 3d": {"electrons_per_atom": 5.3, "centre_eV": -2.09, "lower_mark_eV": -4.2, "upper_mark_eV": -0.9}, "Zn 3d": {"electrons_per_atom": 10.0, "centre_eV": -7.68, "lower_mark_eV": -8.2, "upper_mark_eV": -7.2}}, "states_at_the_fermi_level_per_eV_per_atom": 0.29, "mean_states_per_eV_per_atom_in_ranges_from_the_fermi_level": {"−1.5 to 0 eV": 0.45, "−0.3 to 0 eV": 0.31, "0 to 0.3 eV": 0.29, "0 to 1.5 eV": 0.38}, "shares_at_the_fermi_level_percent": {"Cr 3d": 43, "Zn 3d": 2, "the rest": 55}, "states_at_the_fermi_level_per_eV_per_atom_of_its_element": {"Cr 3d": 0.37, "Zn 3d": 0.007}}, "structure": {"cell": {"a": 8.706, "b": 3.748, "c": 5.481, "beta": 107.26}, "sites": [["Cr", "4i", 0.3306, 0, 0.1554], ["Zn", "2a", 0, 0, 0], ["Zn", "2c", 0, 0, 0.5], ["Zn", "4i", 0.3353, 0, 0.6632]], "relaxed_in": "r²SCAN", "starting_structure": "a calculated one from the Alexandria database"}, "ground_state": {"method": "r²SCAN", "program": "our DFT code", "energy_above_hull_meV_per_atom": 101, "magnetic_order": "antiferromagnetic"}, "notes_on_the_results": {"notes": ["Within 1.5 eV of the Fermi level the density of states, per eV and atom and averaged over about 0.1 eV, is highest (0.77) at the lower end of that range. Within 1.5 eV of the Fermi level it is lowest (0.28) at +0.60 eV.", "The rest of the states lies in shells that aren't named, such as most elements' outer s, or in no orbital, as between the atoms. At the Fermi level it is so large that the named shells are a poor description. Most metals' empty p shells aren't projected on, so their neighbours' counts and shares take in part of that weight.", "The remaining notes are on the crystal's structure and ground state.", "The crystal lies 101 meV per atom above another structure of this formula, one built by analogy with a form of CrBe₂, in space group P6_3/mmc."]}, "run_times": {"this_property": ["Our DFT code, r²SCAN single point with density of states (12 atoms, 10×10×10 k-mesh, 19×19×19 k-mesh for the density of states, spin-polarised): 2.9 min on 16 vCPUs (AMD EPYC)."]}}